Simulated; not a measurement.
{"formula": "Ca3V2Si3O12", "space_group": "P-1", "property": "Bader charges", "method": {"name": "r²SCAN+U (U = 1 eV on V), with Bader's analysis of the density", "program": "our DFT code", "known_error": "In our tests on over 100 crystals, our DFT code's and VASP's mean charges of an element differed by 0.01 e in the median, and by about 0.3 e at most, in perchlorates, where our DFT code's match a calculation with all the electrons."}, "notes": ["A Bader charge is not an oxidation state: in a salt it's usually smaller, and in an alloy it also counts how the atoms share the space.", "Our own script averages the atoms' charges, and gives any maximum of the density on a bond between two like atoms of a non-metal or metalloid to those atoms.", "The remaining notes are on the crystal's structure and ground state.", "In our tests on oxides, the gap in r²SCAN with a U missed measured ones by 0.5 eV on average, and was about as often too wide as too narrow.", "r²SCAN+U can choose the wrong magnetic order, or give one to a crystal that really has none.", "With a U, an order of the d orbitals can distort a crystal far more than it really does."], "caution": "The crystal's structure or ground state is in some doubt; see the notes after the results.", "values": {"mean_charges_e": {"Ca": 1.61, "V": 2.01, "Si": 3.3, "O": -1.56}, "mean_basin_volumes_Å3": {"Ca": 11.1, "V": 7.9, "Si": 2.9, "O": 13.5}}, "structure": {"cell": {"a": 10.438, "b": 10.456, "c": 10.463, "alpha": 109.35, "beta": 109.55, "gamma": 109.42}, "sites": [["Ca", "2i", 0.1234, 0.2468, 0.3733], ["Ca", "2i", 0.1233, 0.3751, 0.7495], ["Ca", "2i", 0.2504, 0.874, 0.6253], ["Ca", "2i", 0.2517, 0.3761, 0.1258], ["Ca", "2i", 0.3763, 0.1261, 0.2513], ["Ca", "2i", 0.3756, 0.7499, 0.1254], ["V", "1a", 0, 0, 0], ["V", "1b", 0, 0, 0.5], ["V", "1c", 0, 0.5, 0], ["V", "1d", 0.5, 0, 0], ["V", "1e", 0.5, 0.5, 0], ["V", "1f", 0.5, 0, 0.5], ["V", "1g", 0, 0.5, 0.5], ["V", "1h", 0.5, 0.5, 0.5], ["Si", "2i", 0.1247, 0.7499, 0.8754], ["Si", "2i", 0.125, 0.8757, 0.2509], ["Si", "2i", 0.2504, 0.1249, 0.8754], ["Si", "2i", 0.2499, 0.6251, 0.3752], ["Si", "2i", 0.3749, 0.6248, 0.7495], ["Si", "2i", 0.3755, 0.2503, 0.625], ["O", "2i", 0.0085, 0.2028, 0.1152], ["O", "2i", 0.0091, 0.3028, 0.8914], ["O", "2i", 0.0864, 0.7022, 0.6951], ["O", "2i", 0.0877, 0.8851, 0.3941], ["O", "2i", 0.1063, 0.6166, 0.4102], ["O", "2i", 0.1085, 0.9906, 0.697], ["O", "2i", 0.1162, 0.6078, 0.914], ["O", "2i", 0.118, 0.0106, 0.2067], ["O", "2i", 0.1944, 0.4908, 0.6067], ["O", "2i", 0.195, 0.2033, 0.5877], ["O", "2i", 0.2034, 0.5874, 0.1947], ["O", "2i", 0.2035, 0.1161, 0.009], ["O", "2i", 0.2956, 0.4906, 0.3837], ["O", "2i", 0.2974, 0.305, 0.9126], ["O", "2i", 0.305, 0.8925, 0.0084], ["O", "2i", 0.3054, 0.9117, 0.2972], ["O", "2i", 0.383, 0.5864, 0.8921], ["O", "2i", 0.3839, 0.2973, 0.4914], ["O", "2i", 0.3933, 0.8031, 0.5093], ["O", "2i", 0.3945, 0.0886, 0.8856], ["O", "2i", 0.41, 0.8033, 0.7945], ["O", "2i", 0.412, 0.1066, 0.615], ["O", "2i", 0.4904, 0.3836, 0.2943], ["O", "2i", 0.4905, 0.6081, 0.1963]], "relaxed_in": "r²SCAN+U (U = 1 eV on V)", "starting_structure": "a calculated one from the Materials Project"}, "ground_state": {"method": "r²SCAN+U", "program": "our DFT code", "energy_above_hull_meV_per_atom": 0, "magnetic_order": "ferromagnetic", "kind_of_order_is_decided_in_this_method": false}, "notes_on_the_results": {"notes": ["The remaining notes are on the crystal's structure and ground state.", "The crystal's structure is within 0.1 Å of space group Ia-3d.", "The crystal's relaxation began in space group Ia-3d with 80 atoms in the primitive cell, and didn't keep that symmetry.", "The magnetic order is undecided, since the lowest states are too close to rank with confidence.", "The gap depends on the order: in r²SCAN+U and on the same k-points, another state, with opposed spins and no net moment, has a gap that is 0.13 eV wider."]}, "run_times": {"this_property": ["Our DFT code, r²SCAN+U single point with Bader charges (80 atoms, 4×4×4 k-mesh, spin-polarised): 4.5 min on 32 vCPUs (AMD EPYC)."]}}